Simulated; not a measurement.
{"material": "amorphous SiO₂/largely crystalline HfO₂ with an oxide layer of 50% In and 50% Ti", "family": "dipole layers between amorphous silica and largely crystalline hafnia", "design": {"dopant": "In", "codopant": "Ti", "share": 50}, "added_cations_1e14_per_cm2": {"In": 3.63, "Ti": 3.63}, "method": "Learned potentials made this structure. NEP89 quenched the two films, and PET-MAD relaxed them, and then, with every mass set to 25 u, melted the middle of the stack at 5000 K, held it at 3200 K for 4.5 ps, cooled it to 1400 K in 9 ps and then to 100 K, and relaxed it. r²SCAN at 500 eV (PAW, Γ point, dipole correction) then relaxed it for up to 12 steps, towards 0.12 eV/Å. Atoms tagged 0 stayed where the potentials put them, and those tagged 2 moved as one body. The undoped stacks' and crystalline oxides' values were calculated beforehand in the DFT code, with the same PAW files. A threshold shift is the vacuum step of a blank, which is the same stack with a layer of HfO₂, less this stack's.", "check_against_measurements": "This method missed its check: for six elements, differences between mean shifts were 0.32 V off, where 0.25 was allowed and predicting no change gives 0.44. That supports a large change's direction, and not its size. The other quantities are unchecked. No measured shift was compared for In. Measured with Ti alone, in other stacks: about +0.25 V for 1 nm of its oxide (Maeng et al., Applied Physics Letters 96, 082905, 2010).", "limits": "There is no silicon channel, gate metal or fixed charge, and the layer was put at the interface by hand. The potentials have no explicit long-range electrostatics. PET-MAD's energies favour large dipoles more than r²SCAN's do, so it probably exaggerates differences between layers. The slab's free faces can set its gap. The melt's height is fixed by an assumed volume for each oxide, which the added thickness mostly repeats.", "note": "This is one small glass. Its step scatters from glass to glass by 0.6 to 1.2 V, depending on the layer, so only the mean of many is a prediction. A state's shares are as the DFT code divides it among the atoms, and another division would give other shares.", "zero_of_the_shifts": "The blank only adds HfO₂ to HfO₂, which should shift nothing, yet its vacuum step lies 0.26 ± 0.05 V from that of the stack with no layer, for an unknown cause. So the zero of these shifts is unsure by about that much, and those from the blank were mostly more negative than the measured ones. This layer's mean shift is negative from the blank and positive from the stack with no layer, so the calculation doesn't show which way it moves a threshold.", "threshold_shift_of_all_cells_V": {"mean": -0.048, "standard_error": 0.059, "cells": 126, "mean_from_the_stack_with_no_layer": 0.223}, "r2SCAN": {"vacuum_step_hafnia_less_silica_eV": -0.881, "slab_gap_eV": 2.93, "highest_filled_state_shares": {"O": 0.95, "Si": 0.0, "Hf": 0.05, "In": 0.0, "Ti": 0.0}, "lowest_empty_state_shares": {"O": 0.52, "Si": 0.02, "Hf": 0.06, "In": 0.37, "Ti": 0.04}, "threshold_shift_V": -0.087, "largest_force_left_eV_per_angstrom": 0.098, "dopants": {"In": {"effective_coordination_number": 4.46, "oxygen_bond_angstrom": 2.106, "share_of_its_oxygens_on_Si": 0.19, "share_of_its_oxygens_on_Hf": 0.81}, "Ti": {"effective_coordination_number": 4.13, "oxygen_bond_angstrom": 1.838, "share_of_its_oxygens_on_Si": 0.24, "share_of_its_oxygens_on_Hf": 0.76}}, "Si_O_Si_bridges": 44, "oxygens_on_one_Si": 8, "O_O_bonds": 0}, "structure_from_the_learned_potentials": {"cell_angstrom": [10.5, 10.5, 29.0], "elements": "O O O Si O O Si O O Si Si Si O O Si Si O Si O Si O Si Si Si O O Si O Si O O O Si Si O O Si O O Si O O Si O O O O O O O O O O Si O Si Si O O Si O O O O O O O O Si O O O O Hf Hf O O O O O O O O Hf Hf O O Hf O O O Hf O O O O Hf Hf O O O O Hf O Hf O O O Hf O Hf Hf O O O O O Hf Hf Hf O O O Hf Hf O O Hf O Hf O O O Hf O Hf O O O O Hf O Hf O In In O O O Ti In O Ti O O O O In O O Ti O Ti O O O", "tags": "0110111100111100010000100000110111010111101111010000110011100111100010102121122122212112121111111122221112222122121112211221221112222211211222111111111111111111111111", "positions_angstrom": [[9.99, 1.163, 5.32], [6.836, 1.356, 10.684], [2.275, 0.407, 11.901], [6.334, 0.602, 7.11], [10.137, 8.241, 9.282], [9.667, 5.423, 10.407], [7.335, 3.819, 11.798], [0.414, 9.419, 11.331], [8.33, 4.993, 7.813], [7.31, 4.896, 9.077], [0.082, 1.864, 9.229], [4.303, 8.692, 9.798], [8.307, 9.691, 10.588], [0.404, 3.071, 10.231], [10.016, 8.405, 7.701], [2.273, 7.023, 6.93], [2.165, 5.665, 6.032], [8.452, 6.195, 11.129], [5.89, 4.426, 8.396], [10.462, 2.546, 6.109], [2.137, 4.033, 8.102], [7.879, 7.685, 5.887], [4.279, 3.465, 11.428], [8.198, 4.75, 6.196], [9.816, 9.944, 7.2], [5.176, 10.099, 6.558], [4.969, 8.501, 6.78], [7.59, 0.715, 6.092], [5.492, 0.72, 11.322], [7.321, 6.289, 9.934], [8.616, 7.689, 7.324], [4.378, 1.875, 11.081], [0.384, 4.524, 10.95], [9.598, 8.741, 10.719], [2.608, 6.528, 8.455], [7.66, 3.758, 10.2], [9.007, 10.452, 5.875], [3.337, 3.658, 12.724], [3.868, 4.344, 10.109], [7.818, 0.488, 9.771], [3.81, 9.118, 12.947], [3.49, 7.952, 6.336], [4.1, 7.586, 12.481], [9.022, 7.583, 11.678], [9.101, 1.375, 9.556], [5.963, 0.268, 12.811], [8.546, 9.016, 5.123], [0.348, 4.299, 12.529], [6.987, 0.029, 8.475], [0.841, 7.789, 6.979], [8.214, 6.169, 5.353], [1.482, 3.083, 5.749], [4.395, 7.491, 10.882], [2.917, 10.407, 13.308], [6.249, 7.796, 6.042], [5.566, 3.624, 6.997], [2.651, 5.082, 9.272], [7.889, 5.271, 12.334], [1.161, 0.698, 9.497], [2.477, 4.132, 6.517], [10.492, 2.224, 7.692], [8.102, 2.73, 12.754], [5.113, 9.945, 10.42], [2.735, 9.197, 9.8], [5.412, 7.089, 13.283], [5.664, 2.043, 7.31], [4.088, 3.887, 6.369], [4.992, 8.235, 8.369], [1.684, 10.149, 10.602], [6.736, 4.058, 5.949], [1.645, 5.37, 10.474], [9.41, 3.754, 5.766], [3.427, 0.384, 21.863], [8.379, 0.546, 19.684], [2.015, 5.641, 22.348], [4.575, 2.537, 18.665], [4.289, 2.889, 15.841], [8.636, 2.142, 23.828], [8.638, 9.138, 23.829], [10.442, 7.694, 19.208], [0.9, 0.392, 22.063], [6.151, 3.893, 22.063], [0.578, 9.142, 23.875], [7.69, 3.833, 15.906], [9.932, 0.391, 23.455], [1.838, 10.002, 14.447], [6.896, 2.053, 15.534], [2.016, 9.141, 22.348], [4.691, 8.564, 18.585], [8.637, 5.643, 23.83], [10.166, 9.199, 16.413], [8.222, 3.905, 19.7], [7.296, 2.146, 20.267], [9.52, 0.856, 14.326], [0.259, 6.986, 14.489], [9.658, 2.392, 19.468], [3.572, 8.82, 16.864], [5.403, 1.737, 17.088], [8.679, 7.386, 21.87], [3.386, 9.139, 23.821], [8.68, 0.387, 21.872], [0.577, 2.142, 23.876], [0.93, 5.926, 18.699], [9.548, 3.781, 15.256], [9.51, 7.437, 15.961], [6.152, 0.394, 22.062], [3.426, 3.888, 21.865], [0.898, 3.891, 22.06], [4.679, 7.391, 23.45], [4.62, 5.379, 19.358], [7.267, 9.142, 22.356], [2.014, 2.142, 22.347], [2.168, 9.139, 20.208], [5.825, 2.142, 23.876], [2.163, 5.604, 20.234], [7.325, 5.679, 20.232], [4.672, 0.012, 16.676], [4.679, 0.39, 23.448], [9.932, 3.891, 23.454], [0.845, 3.87, 16.244], [2.142, 2.251, 20.215], [0.901, 7.39, 22.062], [6.152, 7.393, 22.064], [3.48, 3.844, 19.659], [4.679, 3.891, 23.449], [5.826, 5.641, 23.877], [2.792, 6.706, 12.82], [0.558, 0.297, 15.678], [2.222, 4.718, 15.097], [7.266, 2.142, 22.354], [3.384, 2.139, 23.818], [3.386, 5.642, 23.82], [0.579, 5.64, 23.874], [9.931, 7.39, 23.454], [7.686, 9.092, 20.07], [8.547, 7.2, 19.702], [3.428, 7.387, 21.863], [9.699, 5.314, 19.481], [1.955, 10.199, 17.442], [8.676, 3.89, 21.872], [7.266, 5.642, 22.356], [5.826, 9.144, 23.876], [0.857, 1.692, 18.872], [2.248, 7.531, 18.105], [7.492, 0.976, 13.838], [10.143, 2.713, 13.481], [10.331, 10.449, 19.173], [7.153, 0.455, 18.046], [8.099, 7.524, 17.727], [6.354, 7.12, 14.828], [3.829, 7.186, 19.814], [7.976, 7.909, 14.807], [1.979, 6.478, 14.424], [7.554, 3.731, 17.812], [1.714, 3.961, 18.151], [6.77, 5.429, 15.342], [2.895, 7.569, 15.481], [6.562, 8.983, 17.763], [0.046, 5.724, 16.84], [0.377, 1.932, 16.941], [1.167, 9.059, 18.814], [5.754, 3.843, 12.009], [3.211, 2.869, 14.384], [1.392, 2.321, 14.73], [3.707, 1.181, 13.895], [5.495, 8.064, 16.128]]}, "structure_after_r2SCAN": {"cell_angstrom": [10.5, 10.5, 29.0], "elements": "O O O Si O O Si O O Si Si Si O O Si Si O Si O Si O Si Si Si O O Si O Si O O O Si Si O O Si O O Si O O Si O O O O O O O O O O Si O Si Si O O Si O O O O O O O O Si O O O O Hf Hf O O O O O O O O Hf Hf O O Hf O O O Hf O O O O Hf Hf O O O O Hf O Hf O O O Hf O Hf Hf O O O O O Hf Hf Hf O O O Hf Hf O O Hf O Hf O O O Hf O Hf O O O O Hf O Hf O In In O O O Ti In O Ti O O O O In O O Ti O Ti O O O", "tags": "0110111100111100010000100000110111010111101111010000110011100111100010102121122122212112121111111122221112222122121112211221221112222211211222111111111111111111111111", "positions_angstrom": [[9.99, 1.163, 5.32], [6.762, 1.328, 10.717], [2.197, 0.472, 11.834], [6.334, 0.602, 7.11], [10.117, 8.232, 9.28], [9.576, 5.392, 10.416], [7.175, 3.886, 11.821], [0.437, 9.338, 11.349], [8.33, 4.993, 7.813], [7.31, 4.896, 9.077], [0.003, 1.872, 9.231], [4.235, 8.699, 9.772], [8.353, 9.749, 10.598], [0.376, 3.057, 10.242], [10.016, 8.405, 7.701], [2.273, 7.023, 6.93], [2.165, 5.665, 6.032], [8.383, 6.208, 11.128], [5.89, 4.426, 8.396], [10.462, 2.546, 6.109], [2.137, 4.033, 8.102], [7.879, 7.685, 5.887], [4.152, 3.506, 11.444], [8.198, 4.75, 6.196], [9.816, 9.944, 7.2], [5.176, 10.099, 6.558], [4.969, 8.501, 6.78], [7.59, 0.715, 6.092], [5.364, 0.745, 11.287], [7.284, 6.305, 9.907], [8.616, 7.689, 7.324], [4.294, 1.936, 11.033], [0.309, 4.51, 10.955], [9.592, 8.734, 10.72], [2.608, 6.528, 8.455], [7.554, 3.772, 10.24], [9.007, 10.452, 5.875], [3.16, 3.683, 12.703], [3.807, 4.405, 10.126], [7.773, 0.51, 9.79], [3.564, 9.145, 12.979], [3.49, 7.952, 6.336], [3.813, 7.617, 12.484], [8.972, 7.588, 11.663], [8.986, 1.487, 9.527], [5.708, 0.297, 12.8], [8.546, 9.016, 5.123], [0.216, 4.299, 12.536], [6.987, 0.029, 8.475], [0.841, 7.789, 6.979], [8.214, 6.169, 5.353], [1.482, 3.083, 5.749], [4.232, 7.537, 10.903], [2.679, 10.454, 13.303], [6.249, 7.796, 6.042], [5.566, 3.624, 6.997], [2.591, 5.094, 9.277], [7.766, 5.326, 12.338], [1.012, 0.649, 9.481], [2.477, 4.132, 6.517], [10.492, 2.224, 7.692], [7.857, 2.769, 12.798], [5.02, 9.974, 10.37], [2.675, 9.232, 9.713], [5.065, 7.046, 13.332], [5.664, 2.043, 7.31], [4.088, 3.887, 6.369], [4.992, 8.235, 8.369], [1.631, 10.143, 10.57], [6.736, 4.058, 5.949], [1.546, 5.377, 10.448], [9.41, 3.754, 5.766], [2.798, 0.386, 21.845], [7.836, 0.564, 19.685], [1.386, 5.643, 22.33], [4.051, 2.524, 18.66], [3.943, 3.004, 15.848], [8.006, 2.144, 23.81], [8.008, 9.14, 23.811], [9.907, 7.696, 19.189], [0.27, 0.393, 22.045], [5.522, 3.894, 22.045], [-0.051, 9.144, 23.857], [7.294, 3.821, 15.892], [9.302, 0.392, 23.437], [1.507, 10.071, 14.361], [6.493, 2.055, 15.51], [1.387, 9.143, 22.331], [4.189, 8.569, 18.614], [8.007, 5.644, 23.812], [9.765, 9.212, 16.346], [7.65, 3.904, 19.692], [6.718, 2.147, 20.246], [9.236, 0.871, 14.292], [-0.129, 7.038, 14.452], [9.088, 2.39, 19.452], [3.122, 8.847, 16.882], [4.974, 1.758, 17.114], [8.05, 7.387, 21.853], [2.756, 9.14, 23.803], [8.05, 0.388, 21.854], [-0.052, 2.144, 23.858], [0.383, 5.94, 18.688], [9.165, 3.78, 15.253], [9.096, 7.456, 15.912], [5.522, 0.395, 22.045], [2.797, 3.89, 21.847], [0.269, 3.893, 22.042], [4.05, 7.393, 23.432], [4.025, 5.38, 19.335], [6.638, 9.144, 22.338], [1.385, 2.144, 22.33], [1.564, 9.153, 20.19], [5.196, 2.143, 23.858], [1.574, 5.609, 20.234], [6.753, 5.681, 20.202], [4.144, 0.084, 16.696], [4.049, 0.392, 23.431], [9.302, 3.892, 23.436], [0.482, 3.904, 16.218], [1.546, 2.264, 20.2], [0.272, 7.392, 22.044], [5.523, 7.394, 22.047], [2.922, 3.824, 19.627], [4.05, 3.892, 23.431], [5.197, 5.642, 23.859], [2.464, 6.778, 12.776], [0.229, 0.308, 15.644], [1.841, 4.782, 15.069], [6.637, 2.144, 22.337], [2.755, 2.141, 23.801], [2.757, 5.644, 23.802], [-0.05, 5.642, 23.857], [9.302, 7.392, 23.436], [7.113, 9.086, 20.023], [8.014, 7.176, 19.684], [2.799, 7.388, 21.846], [9.132, 5.315, 19.432], [1.477, 10.189, 17.407], [8.047, 3.891, 21.854], [6.637, 5.644, 22.339], [5.196, 9.145, 23.858], [0.283, 1.692, 18.852], [1.732, 7.542, 18.09], [7.212, 0.992, 13.861], [9.875, 2.758, 13.48], [9.769, 10.455, 19.113], [6.643, 0.475, 18.027], [7.632, 7.525, 17.702], [5.956, 7.148, 14.892], [3.256, 7.188, 19.807], [7.556, 7.964, 14.794], [1.598, 6.527, 14.371], [7.032, 3.666, 17.786], [1.253, 4.004, 18.133], [6.409, 5.463, 15.399], [2.479, 7.607, 15.461], [6.086, 8.97, 17.834], [-0.408, 5.729, 16.804], [-0.032, 1.956, 16.904], [0.622, 9.063, 18.758], [5.601, 3.924, 12.045], [2.916, 2.919, 14.379], [1.093, 2.357, 14.742], [3.434, 1.222, 13.947], [5.056, 8.118, 16.157]]}, "run_times": ["melt and quench of 2 cells with the learned potential PET-MAD, 64 runs (166 atoms): 2,006 to 6,057 s each on 4 vCPUs (AMD EPYC, Intel Xeon).", "r²SCAN relaxation, 127 runs (166 atoms): 87 to 971 s each on 16 vCPUs (AMD EPYC, Intel Xeon).", "HSE06 single point, 4 runs (166 atoms): 554 to 1,938 s each on 16 vCPUs (AMD EPYC, Intel Xeon)."]}